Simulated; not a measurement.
{"material": "amorphous Ga₂Ge₂O₇ on 4H-SiC", "family": "amorphous insulators on GaN and silicon carbide", "design": {"channel": "4H-SiC", "host": "Ge", "guest": "Ga", "share": 0.5, "nitrogen": 0}, "what": "one cell of amorphous Ga₂Ge₂O₇", "formula": "Ga22Ge22O77", "method": "Quenched from the melt with the learned potential PET-MAD, which also gave the vibrations, and relaxed with its cell in r²SCAN (our DFT code). The gap with vibrations is from one snapshot, so its difference from the gap at rest is noisy. A gap is at Γ. It passes over one filled level for every 20 anions, and up to as many empty ones that are spread over fewer than ten atoms. The optical permittivity is from r²SCAN in VASP.", "check_against_measurements": {"summary": "Barriers for holes were compared with 18 photoemission values from three groups, mostly of simple oxides on GaN. A change of insulator within one group's values was 0.63 eV off, against 1.03 eV for predicting no change, but among the metal oxides alone it was hardly better than predicting no change. Barriers for electrons failed the same check (1.6 eV off, no better than no change), and oxynitrides, the interface's own dipole and the other properties are unchecked.", "properties": {"barrier for holes": {"bar": "missed, with an error in a change of 0.63 eV, where 0.5 was allowed and predicting no change gives 1.03", "least_change_taken_as_resolved": "0.65 eV"}}, "failed": {"barrier for electrons": "an error in a change of 1.63 eV, against a bar of 0.50 and 1.60 for predicting no change"}}, "known_limit": "Against 12 measured cases on GaN and SiC, ten of this method's conduction edges were within about 0.8 eV, as often high as low. MgO's was about 3 eV too low, and that of an oxide of Al and Ti 1.5 eV too high. So a change in the barrier for electrons between insulators was no better than predicting none.", "caveats": ["By our own rule, a cell is partly crystallised if its cations' strongest Bragg peak is over half a perfect crystal's. Glassy ones have 0.15 to 0.4 of it, and some lie between.", "The hybrid's gaps of these glasses can miss those of real films by about 2 eV either way. Silica's is 9.9 eV against a measured 8.9 (Afanas'ev and Stesmans, 2000), and MgO's barriers on GaN are 2.3 eV for holes and 0.1 for electrons, against a measured 1.2 and 2.8 (Supardan and colleagues, 2019)."], "quench_ps": 15.3, "partly_crystallised": false, "density_g_cm3": 4.001, "optical_permittivity_zz": 2.779, "gap_ev": {"r2scan": 2.888, "hse06": 4.064, "dielectric_dependent_pbe0": 5.952, "dielectric_dependent_pbe0_with_vibrations": 5.544}, "cations": {"Ga": {"anions_around": 4.409, "median_bond_angstrom": 1.886}, "Ge": {"anions_around": 4.045, "median_bond_angstrom": 1.755}}, "largest_force_left_ev_angstrom": 0.04, "structure_from_learned_potential": {"lattice_angstrom": [[12.21, 0.0, 0.0], [0.0, 12.21, 0.0], [0.0, 0.0, 12.21]], "sites_fractional": [["Ga", 0.7935, 0.6485, 0.6233], ["Ge", 0.0096, 0.2145, 0.2967], ["O", 0.7313, 0.6788, 0.0844], ["Ga", 0.7651, 0.0918, 0.7685], ["O", 0.4306, 0.3801, 0.5752], ["O", 0.9499, 0.6114, 0.1199], ["O", 0.0003, 0.3499, 0.3303], ["Ge", 0.8268, 0.5721, 0.0624], ["Ge", 0.4817, 0.062, 0.4255], ["O", 0.562, 0.0614, 0.0761], ["Ge", 0.5515, 0.4156, 0.5023], ["O", 0.7583, 0.1969, 0.6629], ["Ga", 0.6152, 0.7671, 0.0309], ["O", 0.4123, 0.1968, 0.456], ["O", 0.3281, 0.5737, 0.5582], ["O", 0.798, 0.7252, 0.7566], ["Ga", 0.8825, 0.5008, 0.7977], ["O", 0.5049, 0.183, 0.684], ["O", 0.972, 0.9648, 0.23], ["Ge", 0.194, 0.8594, 0.9396], ["O", 0.6356, 0.6513, 0.3035], ["O", 0.2027, 0.3192, 0.1057], ["O", 0.1444, 0.9954, 0.5279], ["O", 0.782, 0.5085, 0.6816], ["O", 0.9308, 0.3817, 0.5485], ["Ge", 0.1453, 0.0942, 0.6307], ["O", 0.7994, 0.0423, 0.054], ["O", 0.4123, 0.4079, 0.0619], ["Ga", 0.9133, 0.2495, 0.8802], ["O", 0.1463, 0.1686, 0.2573], ["O", 0.7911, 0.4502, 0.1308], ["Ga", 0.9573, 0.7488, 0.7974], ["Ga", 0.6936, 0.1434, 0.0238], ["O", 0.9853, 0.8543, 0.4422], ["O", 0.8342, 0.5498, 0.9254], ["Ga", 0.6314, 0.187, 0.5858], ["O", 0.0392, 0.2947, 0.9408], ["O", 0.6491, 0.136, 0.8682], ["Ge", 0.86, 0.0497, 0.1858], ["Ge", 0.4016, 0.3075, 0.3574], ["O", 0.3096, 0.7729, 0.1972], ["O", 0.0796, 0.835, 0.8595], ["O", 0.7268, 0.9564, 0.7256], ["Ga", 0.294, 0.5951, 0.8739], ["O", 0.8578, 0.7618, 0.2741], ["Ga", 0.9902, 0.9656, 0.8046], ["O", 0.3817, 0.9955, 0.4961], ["Ge", 0.4251, 0.0421, 0.0308], ["O", 0.4956, 0.3262, 0.8548], ["O", 0.2859, 0.1159, 0.6735], ["O", 0.1033, 0.4109, 0.7478], ["O", 0.4331, 0.5478, 0.8755], ["O", 0.4947, 0.02, 0.2922], ["Ge", 0.9615, 0.6677, 0.2536], ["O", 0.2798, 0.7376, 0.9631], ["Ga", 0.2593, 0.0948, 0.8299], ["O", 0.6584, 0.3358, 0.5597], ["O", 0.2477, 0.2416, 0.8573], ["O", 0.6361, 0.8496, 0.1614], ["Ga", 0.0731, 0.3453, 0.6069], ["Ga", 0.1026, 0.8893, 0.1978], ["Ga", 0.7206, 0.7436, 0.2289], ["Ge", 0.7494, 0.8492, 0.816], ["O", 0.2429, 0.3143, 0.5923], ["Ge", 0.1493, 0.3435, 0.8663], ["Ga", 0.0337, 0.987, 0.3947], ["O", 0.2188, 0.605, 0.3702], ["O", 0.2209, 0.4591, 0.9332], ["O", 0.1674, 0.9447, 0.3245], ["O", 0.9819, 0.1236, 0.4038], ["O", 0.6278, 0.4592, 0.9791], ["O", 0.428, 0.901, 0.0423], ["O", 0.8816, 0.3507, 0.7707], ["O", 0.243, 0.5603, 0.1279], ["O", 0.9868, 0.5769, 0.3563], ["O", 0.7929, 0.2694, 0.9695], ["O", 0.6405, 0.8328, 0.9025], ["O", 0.6069, 0.0828, 0.4886], ["O", 0.1358, 0.7089, 0.576], ["O", 0.2801, 0.9583, 0.8848], ["Ge", 0.3776, 0.7703, 0.0748], ["O", 0.3058, 0.1013, 0.0849], ["Ge", 0.491, 0.4397, 0.9456], ["Ge", 0.5205, 0.1907, 0.8292], ["Ge", 0.6847, 0.6027, 0.4259], ["O", 0.9969, 0.6036, 0.7798], ["O", 0.4242, 0.1035, 0.8934], ["Ge", 0.7123, 0.3641, 0.05], ["Ge", 0.0056, 0.7789, 0.5573], ["O", 0.5308, 0.3672, 0.3666], ["O", 0.6355, 0.2588, 0.1035], ["O", 0.0869, 0.7397, 0.2273], ["O", 0.3165, 0.7944, 0.4655], ["O", 0.918, 0.1823, 0.1894], ["O", 0.745, 0.0316, 0.2692], ["O", 0.9024, 0.1012, 0.8298], ["O", 0.2956, 0.3964, 0.389], ["O", 0.4902, 0.6894, 0.0526], ["Ga", 0.9209, 0.4526, 0.4075], ["Ga", 0.615, 0.9925, 0.2083], ["O", 0.9359, 0.6576, 0.5781], ["O", 0.7745, 0.4903, 0.4217], ["Ge", 0.2805, 0.441, 0.5276], ["O", 0.0527, 0.1983, 0.6177], ["Ga", 0.1161, 0.5749, 0.6808], ["O", 0.3783, 0.2398, 0.2367], ["Ga", 0.8047, 0.3584, 0.6313], ["Ga", 0.3703, 0.2307, 0.6067], ["Ge", 0.251, 0.6744, 0.4884], ["Ga", 0.2616, 0.9284, 0.4436], ["O", 0.1335, 0.4813, 0.555], ["O", 0.1511, 0.9129, 0.0628], ["O", 0.5724, 0.5526, 0.5046], ["O", 0.72, 0.7096, 0.5134], ["O", 0.1141, 0.0443, 0.7656], ["Ga", 0.2203, 0.6592, 0.2361], ["O", 0.9784, 0.8545, 0.6809], ["O", 0.8832, 0.8709, 0.8746], ["Ge", 0.2546, 0.2038, 0.1732], ["Ge", 0.2724, 0.4371, 0.0714], ["O", 0.2224, 0.6386, 0.7599]]}, "structure_after_r2scan": {"lattice_angstrom": [[11.942, 0.444, 0.078], [0.444, 12.133, -0.177], [0.078, -0.177, 12.52]], "sites_fractional": [["Ga", 0.7738, 0.6569, 0.6265], ["Ge", 0.0075, 0.218, 0.2981], ["O", 0.7373, 0.6782, 0.0876], ["Ga", 0.7688, 0.0935, 0.7679], ["O", 0.4315, 0.3686, 0.5692], ["O", 0.9592, 0.5987, 0.1324], ["O", 0.9958, 0.3559, 0.3293], ["Ge", 0.8402, 0.5682, 0.0633], ["Ge", 0.4915, 0.0517, 0.4263], ["O", 0.5609, 0.0653, 0.0693], ["Ge", 0.5491, 0.4045, 0.4918], ["O", 0.7646, 0.1948, 0.6639], ["Ga", 0.618, 0.7736, 0.0343], ["O", 0.3987, 0.1795, 0.4564], ["O", 0.317, 0.5642, 0.5653], ["O", 0.785, 0.7319, 0.7586], ["Ga", 0.8804, 0.5066, 0.7937], ["O", 0.5116, 0.1764, 0.6825], ["O", 0.9766, 0.9668, 0.2404], ["Ge", 0.1919, 0.8695, 0.9463], ["O", 0.6292, 0.6635, 0.3081], ["O", 0.1979, 0.3319, 0.1124], ["O", 0.1526, 0.9975, 0.5255], ["O", 0.775, 0.5162, 0.6839], ["O", 0.9295, 0.3841, 0.55], ["Ge", 0.1509, 0.0904, 0.6328], ["O", 0.8092, 0.04, 0.0579], ["O", 0.4154, 0.3928, 0.0492], ["Ga", 0.9186, 0.251, 0.8716], ["O", 0.1465, 0.168, 0.2501], ["O", 0.7978, 0.4481, 0.122], ["Ga", 0.9486, 0.7538, 0.795], ["Ga", 0.6973, 0.1419, 0.0223], ["O", 0.9782, 0.8706, 0.4525], ["O", 0.8652, 0.5556, 0.929], ["Ga", 0.6407, 0.1846, 0.5842], ["O", 0.0443, 0.2936, 0.9319], ["O", 0.6541, 0.1392, 0.8712], ["Ge", 0.8623, 0.0531, 0.1892], ["Ge", 0.3979, 0.288, 0.3593], ["O", 0.3036, 0.7778, 0.1931], ["O", 0.0815, 0.8424, 0.8633], ["O", 0.7145, 0.9638, 0.7299], ["Ga", 0.2866, 0.5994, 0.8782], ["O", 0.8544, 0.7645, 0.2786], ["Ga", 0.9974, 0.9645, 0.8027], ["O", 0.4058, 0.9688, 0.4902], ["Ge", 0.4251, 0.0396, 0.0197], ["O", 0.4947, 0.327, 0.8434], ["O", 0.2952, 0.1051, 0.6707], ["O", 0.0999, 0.416, 0.749], ["O", 0.4305, 0.5501, 0.8813], ["O", 0.4953, 0.0286, 0.291], ["Ge", 0.965, 0.6661, 0.2598], ["O", 0.2816, 0.7429, 0.9646], ["Ga", 0.2657, 0.0909, 0.824], ["O", 0.6627, 0.3349, 0.558], ["O", 0.2573, 0.2417, 0.845], ["O", 0.636, 0.8546, 0.1624], ["Ga", 0.0718, 0.3451, 0.6123], ["Ga", 0.1134, 0.8855, 0.2041], ["Ga", 0.7176, 0.7436, 0.231], ["Ge", 0.7375, 0.8598, 0.821], ["O", 0.2427, 0.309, 0.5983], ["Ge", 0.1521, 0.3468, 0.8614], ["Ga", 0.0376, 0.9912, 0.3981], ["O", 0.2369, 0.6036, 0.3655], ["O", 0.2169, 0.4604, 0.9329], ["O", 0.1758, 0.936, 0.3307], ["O", 0.9893, 0.1344, 0.4073], ["O", 0.633, 0.4548, 0.9694], ["O", 0.4309, 0.9007, 0.0505], ["O", 0.878, 0.3535, 0.7688], ["O", 0.2576, 0.5669, 0.1195], ["O", 0.9914, 0.5808, 0.3641], ["O", 0.8007, 0.2626, 0.9665], ["O", 0.6325, 0.8476, 0.9132], ["O", 0.616, 0.0826, 0.4858], ["O", 0.1235, 0.7015, 0.5714], ["O", 0.282, 0.9652, 0.9002], ["Ge", 0.3791, 0.7707, 0.0746], ["O", 0.3038, 0.113, 0.0703], ["Ge", 0.4938, 0.4361, 0.9403], ["Ge", 0.5208, 0.1873, 0.8254], ["Ge", 0.6637, 0.6076, 0.4291], ["O", 0.9868, 0.61, 0.7593], ["O", 0.4306, 0.0952, 0.8838], ["Ge", 0.7181, 0.3625, 0.0467], ["Ge", 0.9922, 0.7845, 0.5565], ["O", 0.5337, 0.3309, 0.3695], ["O", 0.64, 0.2641, 0.1016], ["O", 0.0886, 0.7373, 0.2326], ["O", 0.3168, 0.7843, 0.4845], ["O", 0.9128, 0.1859, 0.1971], ["O", 0.7407, 0.042, 0.265], ["O", 0.9083, 0.0998, 0.8261], ["O", 0.2893, 0.3854, 0.3947], ["O", 0.5002, 0.688, 0.0553], ["Ga", 0.9221, 0.4621, 0.4157], ["Ga", 0.6143, 0.0021, 0.2009], ["O", 0.9073, 0.6773, 0.5621], ["O", 0.77, 0.4998, 0.4281], ["Ge", 0.2789, 0.4305, 0.5306], ["O", 0.0527, 0.1999, 0.6317], ["Ga", 0.1198, 0.5758, 0.6779], ["O", 0.377, 0.2354, 0.2336], ["Ga", 0.8028, 0.363, 0.6328], ["Ga", 0.3737, 0.2193, 0.6077], ["Ge", 0.2487, 0.6679, 0.4887], ["Ga", 0.2743, 0.921, 0.4456], ["O", 0.1269, 0.4774, 0.5565], ["O", 0.1423, 0.9183, 0.069], ["O", 0.5428, 0.5421, 0.4713], ["O", 0.6713, 0.7045, 0.5332], ["O", 0.1248, 0.0367, 0.7614], ["Ga", 0.2301, 0.6573, 0.2358], ["O", 0.9764, 0.8564, 0.6851], ["O", 0.8756, 0.8759, 0.8728], ["Ge", 0.2522, 0.2092, 0.1692], ["Ge", 0.2736, 0.4363, 0.0656], ["O", 0.2131, 0.6405, 0.7664]]}, "run_times": ["r²SCAN and HSE06 on the channel's crystal in our DFT code (8 atoms): 8 s on 16 vCPUs (Intel Xeon).", "melt, quench and vibrations of the glass with PET-MAD, 6 runs (121 atoms): 2,580 to 3,208 s each on 4 vCPUs (AMD EPYC).", "r²SCAN relaxation of the glass in our DFT code, 6 runs (121 atoms): 182 to 1,149 s each on 16 vCPUs (AMD EPYC, Intel Xeon).", "levels of the glass in our DFT code, once with HSE06 and twice with dielectric-dependent PBE0, 6 runs (121 atoms): 630 to 1,525 s each on 16 vCPUs (AMD EPYC, Intel Xeon).", "melt and quench of the insulator on the channel with PET-MAD, 10 runs (290 atoms): 1,014 to 2,062 s each on 16 vCPUs (AMD EPYC, Intel Xeon).", "r²SCAN relaxation of the stack in our DFT code, 10 runs (386 atoms): 185 to 809 s each on 16 vCPUs (Intel Xeon)."]}